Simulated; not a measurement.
{"formula": "Ru6Al5As", "space_group": "Immm", "property": "electric field gradients and quadrupole couplings", "method": {"name": "r²SCAN", "program": "dft", "known_error": "In our tests on 74 crystals, 83 quadrupole couplings of various elements lay typically 10% from the measured ones, and within 25% four times in five, though small ones can be far off."}, "notes": ["The gradients are for atoms at rest. Vzz is the tensor's principal value of largest size. A coupling is the size of eQVzz/h, for the isotope's tabulated quadrupole moment Q (Stone, IAEA, INDC(NDS)-0833, 2021). A site's number counts its element's sites in the structure's order."], "caution": "Some of these results are doubtful; see the notes after them.", "values": {"sites": {"Ru1": {"Vzz_1e21_V_per_m2": -2.06, "asymmetry": 0.31, "isotope": "101Ru", "quadrupole_coupling_size_MHz": 22.9, "highest_NQR_line_MHz": 6.73}, "Ru2": {"Vzz_1e21_V_per_m2": 2.37, "asymmetry": 0.51, "isotope": "101Ru", "quadrupole_coupling_size_MHz": 26.4, "highest_NQR_line_MHz": 7.58}, "Al1": {"Vzz_1e21_V_per_m2": 1.1, "asymmetry": 0.76, "isotope": "27Al", "quadrupole_coupling_size_MHz": 3.88, "highest_NQR_line_MHz": 1.07}, "Al2": {"Vzz_1e21_V_per_m2": 0.13, "asymmetry": 0.83, "isotope": "27Al", "quadrupole_coupling_size_MHz": 0.469, "highest_NQR_line_MHz": 0.128}, "Al3": {"Vzz_1e21_V_per_m2": 0.51, "asymmetry": 0.93, "isotope": "27Al", "quadrupole_coupling_size_MHz": 1.8, "highest_NQR_line_MHz": 0.482}, "As": {"Vzz_1e21_V_per_m2": -1.45, "asymmetry": 0.06, "Vzz_axis": "along c", "isotope": "75As", "quadrupole_coupling_size_MHz": 10.9, "highest_NQR_line_MHz": 5.44}}}, "structure": {"cell": {"a": 4.215, "b": 5.972, "c": 12.65}, "sites": [["Ru", "4g", 0, 0.26, 0], ["Ru", "8l", 0, 0.2453, 0.3371], ["Al", "2b", 0, 0.5, 0.5], ["Al", "4i", 0, 0, 0.1655], ["Al", "4j", 0.5, 0, 0.3243], ["As", "2c", 0.5, 0.5, 0]], "relaxed_in": "r²SCAN", "starting_structure": "a calculated one from the Alexandria database"}, "ground_state": {"method": "r²SCAN", "program": "dft", "energy_above_hull_meV_per_atom": 0, "magnetic_order": "none"}, "notes_on_the_results": {"notes": ["By Löwdin's projections, As's p orbital along the axis of Vzz holds 1.10 electrons, and the two across it 1.09 each on average. These counts move charge from anions to cations, so they compare only between sites with like neighbours, and to about 0.03 electron. In our tests an imbalance of under 0.2 electron followed the gradient poorly.", "At Ru1, Ru2, Al1, Al2 and Al3, a coarser mesh of k-points may change the gradient by up to a quarter, or by 0.04 × 10²¹ V/m² where it is small.", "Where the asymmetry is near 1, Vzz's sign and axis say little."]}, "run_times": {"this_property": ["r²SCAN single point with electric field gradients (12 atoms, 1,125 k-points): 12 s on 16 vCPUs (AMD EPYC).", "r²SCAN single point with electric field gradients (12 atoms, 540 k-points): 21 s on 4 vCPUs (AMD EPYC).", "r²SCAN single point (12 atoms, 540 k-points): 30 s on 4 vCPUs (AMD EPYC).", "Together these used 6.6 vCPU-minutes."]}}